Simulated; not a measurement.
{"formula": "Mg2InNbN4", "space_group": "Pmn2_1", "property": "refractive index and optical absorption", "method": {"name": "r²SCAN by independent particles, moved to HSE06's gap, without excitons, local fields, phonons or spin–orbit coupling", "program": "dft", "known_error": "In our tests on 54 crystals with direct gaps over 1.2 eV, it missed the refractive index measured below the gap by 3% on average, while Abbe numbers were about a quarter too high, and absorption near the edge was often only half the measured."}, "notes": ["The onsets share the error of HSE06's gap. In our tests on 150 semiconductors to which it gave 1 to 4 eV, HSE06 missed the measured gap by 0.3 eV on average, and was up to about 1 eV too narrow in ionic ones.", "The remaining notes are on the crystal's structure and ground state.", "The gap in r²SCAN is typically 20 to 30% too narrow, by our tests."], "values": {"refractive_index_at_long_wavelengths": 2.32, "electronic_permittivity": 5.36, "refractive_index_at_589_nm": 2.41, "refractive_index_at_589_nm_by_polarisation": {"along a": 2.43, "along b": 2.34, "along c": 2.44}, "birefringence_at_long_wavelengths": 0.079, "birefringence_at_589_nm": 0.098, "abbe_number": 20, "onset_of_direct_absorption_at_1_per_μm_eV": 4.15, "onset_above_band_gap_eV": 0.46, "onset_of_direct_absorption_at_10_per_μm_eV": 4.56, "direct_absorption_at_589_nm_per_μm": 0, "efficiency_of_an_ideal_solar_cell_0.5_μm_thick_by_direct_absorption_percent": 0.0}, "structure": {"cell": {"a": 6.859, "b": 5.931, "c": 5.389}, "sites": [["Mg", "4b", 0.2488, 0.1661, 0], ["In", "2a", 0, 0.3347, 0.4992], ["Nb", "2a", 0, 0.6707, 0.9949], ["N", "2a", 0, 0.3538, 0.0951], ["N", "2a", 0, 0.6785, 0.6355], ["N", "4b", 0.2335, 0.8289, 0.1095]], "relaxed_in": "r²SCAN", "starting_structure": "a calculated one from the Alexandria database"}, "ground_state": {"method": "r²SCAN", "program": "dft", "energy_above_hull_meV_per_atom": 34, "magnetic_order": "none"}, "notes_on_the_results": {"notes": ["Every transition is moved up by 0.73 eV, which makes the least direct gap 3.82 eV, as in HSE06. The band gap in HSE06 is 3.70 eV, and without phonons nothing is absorbed between the two.", "The transition across r²SCAN's least direct gap, at Γ, is forbidden or nearly so: its Kane energy 2|p|²/m is under 0.01 eV. The first transition at that point whose mean Kane energy is 1 eV or more lies 1.46 eV higher.", "Direct absorption that is under 1 per μm, but can still matter in a thick piece, begins at the least direct gap of 3.82 eV.", "Some polarisation reaches 1 per μm at 4.02 eV, and at 4.40 eV all of them do, a spread of 0.38 eV. By axis, it is first reached at 4.02 eV along a, 4.40 eV along b and 4.24 eV along c.", "Up to 11 eV, the mean ε₂, smoothed by 0.1 eV, has a peak of 9.0 at 6.9 eV."]}, "run_times": {"this_property": ["HSE06 single point with band energies (16 atoms, 36 k-points, bands at 9 k-points): 27 s on 16 vCPUs (AMD EPYC).", "r²SCAN single point with independent-particle optics, 2 runs (16 atoms, 72 k-points): 30 s (1 k-point for the optics, 36 empty bands) and 5.4 min (58 empty bands, k·p interpolation between the k-points) on 4 vCPUs (AMD EPYC).", "Together these used 31 vCPU-minutes."]}}